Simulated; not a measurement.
{"material": "amorphous SiO₂/largely crystalline HfO₂ with an oxide layer of 50% Gd and 50% Tm", "family": "dipole layers between amorphous silica and largely crystalline hafnia", "design": {"dopant": "Tm", "codopant": "Gd", "share": 50}, "added_cations_1e14_per_cm2": {"Gd": 3.63, "Tm": 3.63}, "method": "Learned potentials made this structure. NEP89 quenched the two films, and PET-MAD relaxed them, and then, with every mass set to 25 u, melted the middle of the stack at 5000 K, held it at 3200 K for 4.5 ps, cooled it to 1400 K in 9 ps and then to 100 K, and relaxed it. r²SCAN in VASP at 420 eV (PAW, Γ point, dipole correction) then relaxed it for up to 12 steps, towards 0.12 eV/Å. Atoms tagged 0 stayed where the potentials put them, and those tagged 2 moved as one body. A threshold shift is the vacuum step of a blank, which is the same stack with a layer of HfO₂, less this stack's. The learned potential is poor for open 4f shells, so it melted Y in place of Gd, and only the DFT relaxation tells the two apart. There Gd is trivalent, with its 4f electrons held in the core, so their levels are left out of the gap. The learned potential is poor for open 4f shells, so it melted Lu in place of Tm, and only the DFT relaxation tells the two apart. There Tm is trivalent, with its 4f electrons held in the core, so their levels are left out of the gap. Our DFT code has no PAW file of Eu, Gd or Yb with 4f in the core, so VASP calculated these cells. The undoped ones are our DFT code's.", "check_against_measurements": "This method missed its check: for six elements, differences between mean shifts were 0.32 V off, where 0.25 was allowed and predicting no change gives 0.44. That supports a large change's direction, and not its size. The other quantities are unchecked. Measured with Gd alone, in other stacks: about −0.35 V from a cap of unknown dose, though +0.11 V without the gate's silicon overlayer (Caraveo-Frescas et al., Applied Physics Letters, 2012). No measured shift was compared for Tm.", "limits": "There is no silicon channel, gate metal or fixed charge, and the layer was put at the interface by hand. The potentials have no explicit long-range electrostatics. PET-MAD's energies favour large dipoles more than r²SCAN's do, so it probably exaggerates differences between layers. The slab's free faces can set its gap. The melt's height is fixed by an assumed volume for each oxide, which the added thickness mostly repeats.", "note": "This is one small glass. Its step scatters from glass to glass by 0.6 to 1.2 V, depending on the layer, so only the mean of many is a prediction. A state's shares are of its weight inside VASP's PAW spheres, and another division would give other shares.", "caution": "Some of these results are doubtful; see the notes after them.", "zero_of_the_shifts": "The blank only adds HfO₂ to HfO₂, which should shift nothing, yet its vacuum step lies 0.26 ± 0.05 V from that of the stack with no layer, for an unknown cause. So the zero of these shifts is unsure by about that much, and those from the blank were mostly more negative than the measured ones.", "threshold_shift_of_all_cells_V": {"mean": -0.281, "standard_error": 0.082, "cells": 128, "mean_from_the_stack_with_no_layer": -0.016}, "r2SCAN": {"vacuum_step_hafnia_less_silica_eV": -2.36, "slab_gap_eV": 3.493, "highest_filled_state_shares": {"Si": 0.01, "O": 0.93, "Hf": 0.0, "Tm": 0.0, "Gd": 0.05}, "lowest_empty_state_shares": {"Si": 0.0, "O": 0.14, "Hf": 0.85, "Tm": 0.0, "Gd": 0.0}, "threshold_shift_V": 0.427, "largest_force_left_eV_per_angstrom": 0.259, "dopants": {"Gd": {"effective_coordination_number": 5.02, "oxygen_bond_angstrom": 2.284, "share_of_its_oxygens_on_Si": 0.67, "share_of_its_oxygens_on_Hf": 0.43}, "Tm": {"effective_coordination_number": 5.82, "oxygen_bond_angstrom": 2.243, "share_of_its_oxygens_on_Si": 0.22, "share_of_its_oxygens_on_Hf": 0.83}}, "Si_O_Si_bridges": 38, "oxygens_on_one_Si": 20, "O_O_bonds": 0}, "structure_from_the_learned_potentials": {"cell_angstrom": [10.5, 10.5, 29.0], "elements": "Si O O O O Si Si O O O Si O Si O O Si Si O Si Si O O O O O O O Si O O Si O O O O O O O Si O Si Si O O Si O Si O O O O Si O O O O Si O O O Si O O Si O O Si O O Si Si Si O Hf Hf O O O O O O O O Hf O Hf O O O O O Hf O Hf O Hf O O O O O Hf Hf O O Hf Hf O O O O O Hf Hf O O O O Hf Hf O O O O Hf Hf O O O O Hf Hf O O Hf Hf O Hf Hf O O O Hf O Tm O O O O Gd O Gd O O Tm Tm O O Tm Gd O O O Gd", "tags": "00000101101101110010101010110010110000110110010101101101111000011010010022122212111111222121212112212111221211122211112212211211122222211221221111111111111111111111", "positions_angstrom": [[2.89, 8.423, 5.699], [7.888, 6.806, 6.047], [8.286, 2.009, 7.026], [9.665, 8.575, 5.551], [4.387, 8.602, 5.124], [9.328, 9.173, 10.376], [6.776, 9.222, 8.58], [4.255, 3.293, 9.764], [0.67, 3.809, 12.906], [8.072, 8.752, 7.717], [3.966, 10.027, 20.196], [10.233, 5.123, 10.521], [1.938, 3.24, 6.766], [7.934, 9.793, 9.795], [0.291, 6.964, 18.021], [9.113, 6.122, 9.828], [1.843, 8.073, 8.24], [3.144, 2.26, 6.286], [1.038, 8.352, 15.068], [1.388, 6.0, 6.241], [6.319, 1.843, 10.399], [4.971, 0.527, 5.534], [3.408, 9.357, 11.539], [1.742, 9.541, 5.342], [5.28, 2.017, 12.925], [8.966, 5.626, 8.235], [7.849, 6.193, 10.787], [0.585, 2.106, 12.845], [0.643, 9.047, 7.699], [0.4, 2.81, 6.462], [0.568, 1.098, 9.96], [2.182, 4.626, 6.003], [5.232, 7.604, 12.052], [10.008, 1.578, 13.909], [7.006, 9.18, 5.289], [5.868, 2.868, 5.978], [1.496, 6.551, 7.772], [10.315, 5.756, 5.943], [4.961, 8.916, 11.203], [3.728, 2.369, 17.59], [8.16, 8.385, 6.122], [6.344, 1.221, 11.919], [9.539, 9.106, 12.011], [10.125, 0.452, 6.071], [8.85, 5.644, 6.612], [2.152, 1.504, 9.878], [0.329, 9.528, 6.161], [2.188, 7.996, 9.753], [4.987, 1.571, 8.038], [0.023, 1.876, 11.275], [1.447, 6.146, 12.304], [9.874, 1.693, 7.043], [0.268, 10.009, 10.175], [7.782, 1.099, 12.552], [2.157, 7.042, 5.264], [5.987, 3.101, 15.285], [5.355, 3.449, 13.801], [2.128, 4.04, 10.86], [8.152, 8.301, 17.41], [5.635, 9.435, 7.454], [4.702, 1.822, 6.445], [6.578, 3.609, 8.34], [3.113, 8.473, 7.316], [0.907, 4.803, 11.571], [2.711, 10.018, 19.265], [1.97, 3.516, 8.351], [2.661, 3.059, 9.723], [10.328, 1.296, 8.528], [8.047, 4.34, 6.148], [5.583, 2.596, 9.176], [7.188, 3.207, 6.87], [5.518, 9.542, 5.84], [3.422, 2.133, 22.049], [10.422, 0.663, 23.442], [6.921, 8.026, 19.212], [6.918, 2.132, 22.053], [5.167, 4.62, 23.818], [5.173, 7.061, 23.869], [9.651, 1.934, 17.574], [5.174, 9.87, 23.815], [6.174, 4.864, 17.438], [3.813, 6.197, 15.441], [2.019, 8.694, 16.392], [4.007, 7.862, 16.355], [1.673, 7.488, 20.256], [10.143, 2.578, 19.373], [10.419, 4.661, 21.862], [10.416, 7.384, 22.056], [10.427, 9.912, 21.857], [8.912, 4.84, 16.295], [1.674, 9.867, 23.813], [3.584, 6.36, 19.881], [3.419, 4.661, 21.863], [3.486, 2.702, 19.41], [10.42, 2.135, 22.055], [6.753, 4.532, 19.41], [7.974, 0.402, 16.051], [3.42, 7.382, 22.059], [8.668, 4.62, 23.817], [8.85, 0.931, 19.79], [6.924, 7.38, 22.05], [8.837, 10.406, 17.89], [8.967, 10.275, 13.606], [1.584, 2.646, 20.132], [1.674, 1.808, 23.865], [3.423, 0.662, 23.44], [0.302, 5.309, 16.88], [8.666, 7.065, 23.876], [4.943, 8.713, 20.219], [3.346, 4.679, 18.947], [10.198, 9.21, 14.918], [3.426, 9.907, 21.858], [6.92, 5.914, 23.446], [8.668, 3.25, 22.344], [5.337, 3.275, 20.264], [0.783, 6.718, 15.229], [5.589, 6.253, 19.859], [7.455, 9.066, 13.746], [6.919, 0.665, 23.444], [8.67, 8.5, 22.341], [4.689, 9.397, 15.231], [1.668, 4.617, 23.817], [8.674, 9.873, 23.809], [6.926, 10.085, 18.842], [7.488, 6.258, 16.765], [1.669, 8.498, 22.341], [0.12, 9.852, 18.251], [8.656, 8.158, 20.25], [1.841, 4.378, 16.136], [5.168, 1.813, 23.872], [5.169, 3.252, 22.344], [5.173, 8.498, 22.342], [1.664, 7.059, 23.871], [6.92, 9.91, 21.86], [10.415, 5.913, 23.447], [6.883, 1.337, 19.896], [2.047, 8.698, 13.817], [1.671, 3.25, 22.342], [3.417, 5.912, 23.449], [6.147, 4.597, 13.047], [8.668, 1.813, 23.871], [6.921, 4.658, 21.862], [1.52, 8.559, 18.43], [8.459, 3.463, 20.241], [6.794, 9.08, 15.661], [8.013, 6.082, 18.92], [5.673, 8.781, 9.73], [6.986, 6.864, 15.028], [4.772, 0.895, 20.049], [3.597, 10.468, 13.438], [6.95, 2.525, 18.332], [7.888, 2.669, 16.304], [10.49, 4.485, 18.727], [3.304, 7.38, 18.222], [2.261, 5.291, 14.232], [4.184, 4.081, 16.462], [3.815, 3.795, 14.237], [1.997, 1.347, 13.042], [10.023, 6.37, 19.934], [6.904, 6.591, 12.756], [5.793, 7.702, 17.338], [5.575, 10.278, 11.939], [9.756, 7.673, 9.864], [1.439, 8.299, 11.64]]}, "structure_after_r2SCAN": {"cell_angstrom": [10.5, 10.5, 29.0], "elements": "Si O O O O Si Si O O O Si O Si O O Si Si O Si Si O O O O O O O Si O O Si O O O O O O O Si O Si Si O O Si O Si O O O O Si O O O O Si O O O Si O O Si O O Si O O Si Si Si O Hf Hf O O O O O O O O Hf O Hf O O O O O Hf O Hf O Hf O O O O O Hf Hf O O Hf Hf O O O O O Hf Hf O O O O Hf Hf O O O O Hf Hf O O O O Hf Hf O O Hf Hf O Hf Hf O O O Hf O Tm O O O O Gd O Gd O O Tm Tm O O Tm Gd O O O Gd", "tags": "00000101101101110010101010110010110000110110010101101101111000011010010022122212111111222121212112212111221211122211112212211211122222211221221111111111111111111111", "positions_angstrom": [[2.89, 8.423, 5.699], [7.888, 6.806, 6.047], [8.286, 2.009, 7.026], [9.665, 8.575, 5.551], [4.387, 8.602, 5.124], [9.283, 9.198, 10.357], [6.776, 9.222, 8.58], [4.222, 3.279, 9.79], [0.477, 3.842, 12.84], [8.072, 8.752, 7.717], [3.7, 10.024, 19.878], [10.035, 5.073, 10.512], [1.938, 3.24, 6.766], [7.901, 9.816, 9.773], [0.055, 6.932, 17.762], [9.027, 6.156, 9.787], [1.843, 8.073, 8.24], [3.144, 2.26, 6.286], [0.885, 8.348, 14.91], [1.388, 6.0, 6.241], [6.309, 1.832, 10.362], [4.971, 0.527, 5.534], [3.266, 9.559, 11.424], [1.742, 9.541, 5.342], [5.038, 2.009, 12.751], [8.966, 5.626, 8.235], [7.686, 6.318, 10.62], [0.322, 2.158, 12.874], [0.643, 9.047, 7.699], [0.4, 2.81, 6.462], [0.502, 1.108, 9.985], [2.182, 4.626, 6.003], [4.915, 7.615, 11.938], [9.675, 1.779, 13.963], [7.006, 9.18, 5.289], [5.868, 2.868, 5.978], [1.496, 6.551, 7.772], [10.315, 5.756, 5.943], [4.783, 8.969, 11.108], [3.51, 2.278, 17.308], [8.16, 8.385, 6.122], [6.2, 1.208, 11.863], [9.462, 9.212, 11.982], [10.125, 0.452, 6.071], [8.85, 5.644, 6.612], [2.077, 1.545, 9.968], [0.329, 9.528, 6.161], [2.261, 7.946, 9.733], [4.987, 1.571, 8.038], [-0.158, 1.83, 11.292], [1.282, 6.166, 12.196], [9.874, 1.693, 7.043], [0.237, 10.006, 10.133], [7.564, 1.162, 12.663], [2.157, 7.042, 5.264], [5.874, 3.108, 15.05], [5.191, 3.449, 13.59], [2.022, 4.073, 10.84], [7.915, 8.258, 17.141], [5.635, 9.435, 7.454], [4.702, 1.822, 6.445], [6.578, 3.609, 8.34], [3.113, 8.473, 7.316], [0.758, 4.808, 11.5], [2.437, 10.025, 18.957], [1.97, 3.516, 8.351], [2.622, 3.078, 9.742], [10.328, 1.296, 8.528], [8.047, 4.34, 6.148], [5.56, 2.612, 9.165], [7.188, 3.207, 6.87], [5.518, 9.542, 5.84], [3.123, 2.118, 21.714], [10.122, 0.647, 23.108], [6.622, 8.032, 18.937], [6.618, 2.117, 21.719], [4.868, 4.605, 23.484], [4.874, 7.046, 23.535], [9.469, 1.854, 17.265], [4.874, 9.854, 23.48], [5.886, 4.905, 17.201], [3.64, 6.168, 15.329], [1.826, 8.688, 16.239], [3.783, 7.849, 16.191], [1.385, 7.452, 19.994], [9.856, 2.559, 19.057], [10.12, 4.645, 21.527], [10.117, 7.369, 21.722], [10.128, 9.896, 21.523], [8.712, 4.857, 15.992], [1.375, 9.852, 23.478], [3.298, 6.262, 19.616], [3.12, 4.646, 21.529], [3.202, 2.639, 19.1], [10.12, 2.12, 21.721], [6.468, 4.509, 19.103], [7.866, 0.279, 15.684], [3.121, 7.366, 21.725], [8.368, 4.605, 23.483], [8.566, 0.938, 19.463], [6.625, 7.365, 21.716], [8.616, 10.37, 17.623], [8.767, 10.272, 13.592], [1.293, 2.628, 19.818], [1.375, 1.793, 23.531], [3.123, 0.647, 23.106], [0.091, 5.299, 16.614], [8.367, 7.049, 23.542], [4.692, 8.726, 19.913], [3.094, 4.601, 18.631], [10.083, 9.256, 14.796], [3.127, 9.891, 21.524], [6.621, 5.899, 23.111], [8.369, 3.235, 22.01], [5.062, 3.244, 19.93], [0.59, 6.723, 15.042], [5.267, 6.217, 19.617], [7.344, 8.974, 13.56], [6.62, 0.649, 23.11], [8.37, 8.485, 22.007], [4.468, 9.41, 15.107], [1.368, 4.601, 23.483], [8.375, 9.858, 23.475], [6.673, 10.081, 18.491], [7.268, 6.212, 16.534], [1.37, 8.482, 22.007], [-0.159, 9.78, 18.105], [8.365, 8.148, 19.949], [1.622, 4.349, 15.911], [4.868, 1.798, 23.537], [4.87, 3.237, 22.009], [4.874, 8.483, 22.008], [1.364, 7.044, 23.537], [6.621, 9.895, 21.526], [10.116, 5.897, 23.113], [6.602, 1.374, 19.488], [1.949, 8.655, 13.71], [1.372, 3.235, 22.007], [3.118, 5.897, 23.114], [5.988, 4.56, 12.791], [8.369, 1.798, 23.536], [6.622, 4.643, 21.528], [1.266, 8.521, 18.206], [8.162, 3.438, 19.93], [6.552, 9.025, 15.456], [7.705, 6.071, 18.668], [5.634, 8.813, 9.716], [6.672, 6.838, 14.85], [4.512, 0.887, 19.738], [3.424, 10.567, 13.383], [6.767, 2.516, 17.938], [7.984, 2.565, 15.668], [10.182, 4.456, 18.428], [3.056, 7.355, 18.023], [2.132, 5.322, 14.065], [4.03, 4.032, 16.257], [3.665, 3.806, 14.045], [1.688, 1.355, 13.141], [9.725, 6.341, 19.636], [6.676, 6.626, 12.566], [5.55, 7.691, 17.156], [5.502, 10.249, 11.887], [9.745, 7.681, 9.898], [1.342, 8.338, 11.546]]}, "notes_on_the_results": {"known_limit": "Where our DFT code holds a lanthanide's 4f shell in the core, it uses pslibrary's PAW files with an added f projector. That projector was set by agreement with VASP, so a repeat in VASP isn't wholly independent. "}, "run_times": ["melt and quench of 2 cells with the learned potential PET-MAD, 64 runs (164 atoms): 3,252 to 5,712 s each on 4 vCPUs (AMD EPYC, Intel Xeon).", "r²SCAN relaxation in VASP, 128 runs (164 atoms): 1,380 to 11,804 s each on 16 vCPUs (AMD EPYC, Intel Xeon).", "HSE06 single point in VASP, 4 runs (164 atoms): 1,364 to 2,276 s each on 16 vCPUs (AMD EPYC)."]}